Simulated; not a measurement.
{"formula": "TlCuHg2F8", "space_group": "P-1", "property": "relaxed structure and formation energy", "method": {"name": "r²SCAN", "program": "our DFT code", "known_error": "On oxides and halides in our tests, it missed measured formation enthalpies by 0.07 eV per atom and volumes by 1% on average. Its competing phases and elements may have used any of our builds. Put on one zero, their energies agreed within 0.13 meV per atom in nine of ten, but about one magnetic run in fifty ended in another state."}, "notes": ["A learned potential took the relaxation's first steps, and DFT finished it. No distortion of lower symmetry was looked for, except any that an order of spins or orbitals brings, so the crystal may be unstable against one.", "The values with spin–orbit coupling rest on a further run, with no atom moved and the spins started along c. All the others leave it out. In our tests on six compounds, our DFT code and VASP differed by 0.01 eV per atom on average in the coupling's effect on the formation energy.", "The hull is built from a list of measured and predicted phases of these elements, in the same method. Most of those were relaxed by a learned potential and then loosely by DFT, which in a few left the potential's cell as it was.", "In our tests the cohesive energies of 22 transition metals missed by 0.4 eV per atom on average, and a compound carries its elements' errors in proportion.", "Without spin–orbit coupling, which lowers free atoms of Tl, Pb, Bi and Po, the cohesive energy is too high.", "A label such as F1 counts that element's sites, in the structure's order.", "The formation energy is relative to hcp Tl, fcc Cu, solid Hg and F₂ molecules.", "Our list of phases has no other structure of this formula, so none was compared.", "Without a U, r²SCAN can turn an insulating oxide or halide with moments into a metal.", "r²SCAN can give a metal moments that are too large, or that the real one lacks, and can choose the wrong order."], "caution": "Some of these results are doubtful; see the notes after them.", "structure": {"cell": {"a": 3.923, "b": 5.463, "c": 7.974, "alpha": 84.68, "beta": 88.96, "gamma": 85.18}, "sites": [["Tl", "1a", 0, 0, 0], ["Cu", "1b", 0, 0, 0.5], ["Hg", "2i", 0.4892, 0.471, 0.2627], ["F", "2i", 0.0395, 0.3169, 0.7696], ["F", "2i", 0.0542, 0.1705, 0.2854], ["F", "2i", 0.3957, 0.7706, 0.4778], ["F", "2i", 0.5025, 0.7548, 0.9757]], "relaxed_in": "r²SCAN", "before_relaxation": {"source": "a calculated one from the Alexandria database", "space_group": "P-1", "cell": {"a": 4.04, "b": 5.566, "c": 8.01, "alpha": 85.02, "beta": 89.1, "gamma": 86.27}, "sites": [["Tl", "1a", 0, 0, 0], ["Cu", "1b", 0, 0, 0.5], ["Hg", "2i", 0.4769, 0.4714, 0.2626], ["F", "2i", 0.044, 0.3255, 0.7846], ["F", "2i", 0.0599, 0.1584, 0.2779], ["F", "2i", 0.3817, 0.7626, 0.4804], ["F", "2i", 0.4824, 0.7616, 0.9747]]}}, "values": {"formation_energy_eV_per_atom": -1.712, "energy_above_hull_meV_per_atom": 61, "cohesive_energy_eV_per_atom": 2.87, "band_gap_eV": 0.0, "states_at_fermi_level_per_eV_per_atom": 0.05, "unenhanced_sommerfeld_coefficient_mJ_per_K2_per_mol_of_atoms": 0.11, "density_g_per_cm3": 8.04, "volume_Å3_per_atom": 14.13, "magnetic_order": "antiferromagnetic", "kind_of_order_is_decided_in_this_method": false, "net_moment_μB_per_formula_unit": 0.0, "formation_energy_with_spin_orbit_eV_per_atom": -1.688, "band_gap_with_spin_orbit_eV": 0.0, "states_at_fermi_level_with_spin_orbit_per_eV_per_atom": 0.05, "dimensions_of_bonding": 3, "is_polar": false, "nearest_neighbours_Å": {"Cu–F": 1.89, "Hg–F": 2.26, "Tl–F": 2.3}, "neighbours": {"Tl": "8 F at 2.30 to 2.56 Å [TlF₈ cube]", "Cu": "6 F (2 at 1.89, 2 at 1.93 and 2 at 2.79 Å) [CuF₄ square, angles 85 to 95°; 2 more F at 2.90 Å]", "Hg": "8 F at 2.26 to 2.65 Å [distorted HgF₈ cube]", "F1": "2 Hg at 2.26 and 2.30 Å and 1 Tl at 2.42 Å", "F2": "1 Cu at 1.89 Å, 2 Hg at 2.46 and 2.64 Å and 1 Tl at 2.56 Å", "F3": "2 Cu at 1.93 and 2.79 Å and 2 Hg at 2.38 and 2.48 Å", "F4": "2 Tl at 2.30 and 2.48 Å and 2 Hg at 2.36 and 2.65 Å"}, "shortest_distances_of_other_pairs_Å": {"Cu–Hg": 3.55, "Tl–Hg": 3.81, "Hg–Hg": 3.83, "Tl–Tl": 3.92, "Cu–Cu": 3.92, "Tl–Cu": 3.99}, "lowest_mixture_of_other_formulas": [{"formula": "HgF2", "space_group": "Fm-3m", "share_of_atoms": 0.333, "formation_energy_eV_per_atom": -1.614, "structure_is_from": "the Materials Project"}, {"formula": "CuHgF4", "space_group": "I4/mcm", "share_of_atoms": 0.333, "formation_energy_eV_per_atom": -1.729, "structure_is_by_analogy": true}, {"formula": "Tl2F5", "space_group": "P6_3mc", "share_of_atoms": 0.194, "formation_energy_eV_per_atom": -2.025, "structure_is_by_analogy": true}, {"formula": "TlCuF3", "space_group": "I4/mcm", "share_of_atoms": 0.139, "formation_energy_eV_per_atom": -1.91, "structure_is_from": "our own calculations"}], "energy_above_that_mixture_meV_per_atom": 61}, "notes_on_the_results": {"notes": ["The states at the Fermi level are averaged over about 0.1 eV. Its bands overlap so little that this average may be what gives it most of them, so they and the Sommerfeld coefficient are only rough.", "Through its 8 F, Tl shares edges with 2 Tl and 8 Hg, and corners with 2 Cu. Through its 6 F, Cu shares edges with 2 Cu and 4 Hg, and corners with 2 Tl and 4 Hg. Through its 8 F, Hg shares edges with 4 Tl, 2 Cu and 4 Hg, and corners with 2 Cu.", "The magnetic order is undecided, since the lowest states are too close to rank with confidence.", "It has no gap, as the valence and conduction bands overlap, by at least 0.03 eV.", "With spin–orbit coupling it has no gap, as the valence and conduction bands overlap by at least 0.07 eV. Without it there is none, as they overlap by at least 0.03 eV. The two overlaps come from different k-points, so a change in them needn't all be the coupling's."]}, "run_times": {"relaxation_and_ground_state": ["The learned potential PET-MAD, first guess at the structure, which DFT may not use (12 atoms): 10 s on 4 vCPUs (Intel Xeon).", "Our DFT code, r²SCAN single point, 2 runs (12 atoms): 6 s (120 k-points, light settings) and 10 s (60 k-points, spin-polarised) on 4 vCPUs (AMD EPYC).", "Our DFT code, r²SCAN single point, 14 runs (spin-polarised, light settings): from 9 s (24 atoms, 60 k-points) to 29 s (12 atoms, 120 k-points) on 16 vCPUs (Intel Xeon), summing to 3.6 min.", "Our DFT code, r²SCAN relaxation, 5 runs (spin-polarised): from 28 s (12 atoms, 240 k-points, 4 steps) to 2.6 min (12 atoms, 600 k-points, 2 steps) on 16 vCPUs, summing to 6.3 min.", "Our DFT code, r²SCAN single point with band energies, 3 runs (24 atoms, 300 k-points, spin-polarised): from 82 s (bands at 30 k-points) to 3.6 min (bands at 386 k-points) on 16 vCPUs (Intel Xeon), summing to 7.0 min.", "Our DFT code, r²SCAN single point with density of states (24 atoms, 60 k-points, 480-point k-mesh for the density of states, spin-polarised): 58 s on 16 vCPUs (Intel Xeon).", "Our DFT code, r²SCAN+SOC single point with density of states (24 atoms, 60 k-points, 480-point k-mesh for the density of states): 6.7 min on 16 vCPUs (Intel Xeon).", "Our DFT code, r²SCAN+SOC single point with band energies (24 atoms, 60 k-points, bands at 13 k-points): 2.0 min on 16 vCPUs (Intel Xeon).", "Together these used 7.1 vCPU-hours."]}}